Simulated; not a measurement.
{"formula": "Li6Zn3(BO3)4", "space_group": "P-1", "property": "spin–orbit splittings at the band edges", "method": {"name": "r²SCAN with spin–orbit coupling", "program": "dft", "known_error": "In our tests on 11 semiconductors with no atom heavier than tellurium, r²SCAN's split-off energies were typically 5% under the measured ones (in Carrier and Wei, arXiv:cond-mat/0403409), while its gaps are usually too narrow, and its spin splittings have had only one test against measurement (Sakano et al., arXiv:1205.3005)."}, "notes": ["The bands, and so the gap, were made self-consistent with spin–orbit coupling, with no atom moved.", "The crystal has an inversion, which with time reversal keeps every level twofold, so no band's spins are split.", "Coordinates of k are in the reciprocal axes of the conventional cell.", "The remaining notes are on the crystal's structure and ground state.", "The gap in r²SCAN is typically 20 to 30% too narrow, by our tests."], "structure": {"cell": {"a": 4.943, "b": 9.447, "c": 11.918, "alpha": 105.54, "beta": 101.79, "gamma": 104.2}, "sites": [["Li", "2i", 0.1135, 0.1501, 0.413], ["Li", "2i", 0.2087, 0.6268, 0.1775], ["Li", "2i", 0.2317, 0.9193, 0.2211], ["Li", "2i", 0.2612, 0.0968, 0.0648], ["Li", "2i", 0.2872, 0.3852, 0.5443], ["Li", "2i", 0.3742, 0.5342, 0.8166], ["Zn", "2i", 0.1579, 0.7326, 0.946], ["Zn", "2i", 0.2538, 0.1793, 0.6894], ["Zn", "2i", 0.3563, 0.7229, 0.6529], ["B", "2i", 0.1867, 0.4095, 0.3016], ["B", "2i", 0.2242, 0.9471, 0.8154], ["B", "2i", 0.2834, 0.7907, 0.4291], ["B", "2i", 0.2888, 0.3067, 0.9351], ["O", "2i", 0.0056, 0.7175, 0.0794], ["O", "2i", 0.0105, 0.7928, 0.4406], ["O", "2i", 0.0218, 0.444, 0.2108], ["O", "2i", 0.0666, 0.3461, 0.3785], ["O", "2i", 0.0726, 0.0065, 0.7384], ["O", "2i", 0.121, 0.9185, 0.9087], ["O", "2i", 0.3629, 0.8161, 0.3305], ["O", "2i", 0.4089, 0.3507, 0.8501], ["O", "2i", 0.4493, 0.2825, 0.0329], ["O", "2i", 0.4725, 0.7591, 0.514], ["O", "2i", 0.4746, 0.9162, 0.7972], ["O", "2i", 0.4839, 0.4391, 0.317]], "relaxed_in": "r²SCAN", "starting_structure": "a measured one from the Crystallography Open Database"}, "values": {"r²SCAN_gap_without_the_coupling_eV": 4.3, "r²SCAN_gap_with_the_coupling_eV": 4.3, "valence_top_at": "near k = (0.46, 0, 0.13)", "conduction_bottom_at": "Γ", "valence_spin_splitting_meV": 0, "valence_spin_splitting_coefficient_α_eV_Å": 0, "conduction_spin_splitting_meV": 0, "conduction_spin_splitting_coefficient_α_eV_Å": 0}, "ground_state": {"method": "r²SCAN", "program": "dft", "energy_above_hull_meV_per_atom": 0, "magnetic_order": "none"}, "notes_on_the_results": {"notes": ["Without the coupling, neither edge is a threefold level that lies clear of the other bands, so no split-off energy is given."]}, "run_times": {"this_property": ["r²SCAN+SOC single point with band energies (50 atoms, 24 k-points, with a search for the band edges over many further k-points): 39 s on 16 vCPUs (AMD EPYC)."]}}